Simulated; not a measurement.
{"material": "amorphous SiO₂/largely crystalline HfO₂ with an oxide layer of 75% Pb and 25% Sc", "family": "dipole layers between amorphous silica and largely crystalline hafnia", "design": {"dopant": "Sc", "codopant": "Pb", "share": 75}, "added_cations_1e14_per_cm2": {"Pb": 5.44, "Sc": 1.81}, "method": "Learned potentials made this structure. NEP89 quenched the two films, and PET-MAD relaxed them, and then, with every mass set to 25 u, melted the middle of the stack at 5000 K, held it at 3200 K for 4.5 ps, cooled it to 1400 K in 9 ps and then to 100 K, and relaxed it. r²SCAN at 500 eV (PAW, Γ point, dipole correction) then relaxed it for up to 12 steps, towards 0.12 eV/Å. Atoms tagged 0 stayed where the potentials put them, and those tagged 2 moved as one body. The undoped stacks' and crystalline oxides' values were calculated beforehand in the DFT code, with the same PAW files. A threshold shift is the vacuum step of a blank, which is the same stack with a layer of HfO₂, less this stack's.", "check_against_measurements": "This method missed its check: for six elements, differences between mean shifts were 0.32 V off, where 0.25 was allowed and predicting no change gives 0.44. That supports a large change's direction, and not its size. The other quantities are unchecked. No measured shift was compared for Pb. Measured with Sc alone, in other stacks: −0.05 V for a whole film of its oxide, with fixed charge taken out (Adachi et al., ECS Transactions 11(4), 157, 2007).", "limits": "There is no silicon channel, gate metal or fixed charge, and the layer was put at the interface by hand. The potentials have no explicit long-range electrostatics. PET-MAD's energies favour large dipoles more than r²SCAN's do, so it probably exaggerates differences between layers. The slab's free faces can set its gap. The melt's height is fixed by an assumed volume for each oxide, which the added thickness mostly repeats.", "note": "This is one small glass. Its step scatters from glass to glass by 0.6 to 1.2 V, depending on the layer, so only the mean of many is a prediction. A state's shares are as the DFT code divides it among the atoms, and another division would give other shares.", "zero_of_the_shifts": "The blank only adds HfO₂ to HfO₂, which should shift nothing, yet its vacuum step lies 0.26 ± 0.05 V from that of the stack with no layer, for an unknown cause. So the zero of these shifts is unsure by about that much, and those from the blank were mostly more negative than the measured ones.", "threshold_shift_of_all_cells_V": {"mean": -0.781, "standard_error": 0.069, "cells": 127, "mean_from_the_stack_with_no_layer": -0.507}, "r2SCAN": {"vacuum_step_hafnia_less_silica_eV": -1.129, "slab_gap_eV": 2.82, "highest_filled_state_shares": {"Si": 0.0, "O": 0.72, "Hf": 0.02, "Pb": 0.26, "Sc": 0.0}, "lowest_empty_state_shares": {"Si": 0.01, "O": 0.34, "Hf": 0.01, "Pb": 0.63, "Sc": 0.01}, "threshold_shift_V": -0.666, "largest_force_left_eV_per_angstrom": 0.28, "dopants": {"Pb": {"effective_coordination_number": 2.7, "oxygen_bond_angstrom": 2.259, "share_of_its_oxygens_on_Si": 0.5, "share_of_its_oxygens_on_Hf": 0.43}, "Sc": {"effective_coordination_number": 5.63, "oxygen_bond_angstrom": 2.121, "share_of_its_oxygens_on_Si": 0.17, "share_of_its_oxygens_on_Hf": 0.83}}, "Si_O_Si_bridges": 45, "oxygens_on_one_Si": 6, "O_O_bonds": 0}, "structure_from_the_learned_potentials": {"cell_angstrom": [10.5, 10.5, 29.0], "elements": "Si O O Si O O Si O O O O O O O O O O O Si Si O Si O O O O Si Si O O Si O O Si Si O Si O Si Si O O O O Si Si O O O O O O O Si Si O O O Si Si Si O O Si O O O Si O O O Si O O O O Hf O O O O Hf O O O O Hf O O O O O O Hf O Hf O O Hf O O O O Hf Hf Hf Hf Hf O Hf Hf Hf Hf O Hf Hf Hf O Hf O O O O Hf O Hf O O O O O O O O O O Hf O O Hf O Hf O O Pb O Sc O Pb O Pb Pb O O O Pb O Pb O Sc O", "tags": "00100110100011011001000010011011101100100111100001101101110010010111010111121121111211222212122221221222112121112122112211122111221212221122211211111111111111111", "positions_angstrom": [[9.808, 4.388, 5.854], [6.827, 3.411, 7.647], [10.036, 6.136, 11.632], [0.954, 9.727, 6.301], [6.502, 7.398, 5.305], [5.023, 6.876, 9.688], [3.048, 4.527, 9.088], [2.878, 5.903, 8.209], [8.657, 7.394, 9.652], [0.759, 0.532, 5.315], [5.803, 4.938, 5.857], [9.678, 7.114, 7.309], [2.833, 7.474, 11.582], [4.522, 0.786, 11.319], [9.866, 4.404, 7.468], [3.014, 8.338, 9.062], [9.914, 1.3, 11.636], [4.779, 7.23, 7.142], [6.358, 0.833, 6.289], [8.784, 0.308, 11.041], [8.28, 4.0, 5.459], [10.03, 7.358, 5.746], [0.396, 3.266, 5.361], [7.738, 0.859, 7.188], [5.891, 5.994, 12.09], [0.888, 8.255, 5.62], [6.811, 3.658, 6.051], [10.15, 7.029, 10.253], [2.347, 9.974, 11.043], [4.859, 0.7, 7.005], [0.104, 4.486, 8.898], [0.609, 8.298, 10.355], [6.475, 4.766, 14.451], [3.263, 0.778, 7.439], [5.834, 3.427, 8.889], [3.689, 4.888, 10.608], [3.914, 7.117, 8.485], [10.159, 9.804, 7.323], [5.897, 1.68, 11.204], [6.037, 6.415, 6.5], [4.265, 3.652, 8.466], [0.245, 3.625, 12.412], [6.254, 4.602, 9.915], [1.596, 3.803, 9.023], [5.215, 5.586, 10.651], [0.844, 1.93, 6.166], [7.196, 6.24, 7.659], [6.655, 10.052, 5.308], [10.175, 5.834, 5.179], [1.148, 1.378, 13.65], [0.411, 6.027, 9.25], [2.39, 1.992, 6.729], [2.032, 2.001, 11.243], [3.034, 0.865, 10.644], [7.415, 8.677, 5.702], [8.84, 9.337, 11.713], [9.599, 3.987, 10.095], [3.175, 0.982, 9.038], [9.21, 0.554, 7.835], [8.287, 7.394, 8.077], [0.731, 2.028, 12.261], [6.299, 2.237, 5.444], [8.869, 8.301, 5.058], [2.224, 8.47, 10.497], [10.222, 1.77, 7.365], [8.184, 4.514, 12.393], [6.015, 2.022, 9.628], [7.108, 5.502, 13.166], [7.6, 8.695, 7.344], [8.963, 0.367, 9.422], [2.43, 9.941, 6.969], [9.624, 4.528, 11.649], [8.339, 3.028, 18.863], [6.304, 7.294, 16.296], [6.288, 5.442, 20.31], [6.199, 8.982, 23.931], [6.389, 4.039, 18.54], [4.215, 7.893, 17.781], [2.701, 8.985, 23.933], [2.69, 2.618, 20.311], [9.605, 8.034, 19.954], [9.73, 9.375, 18.491], [7.842, 10.387, 18.305], [4.445, 6.579, 21.928], [1.137, 5.438, 18.308], [3.667, 2.309, 18.061], [4.444, 2.582, 23.505], [9.697, 6.543, 23.89], [0.947, 9.304, 22.12], [2.697, 3.73, 23.942], [6.29, 7.879, 19.405], [6.195, 1.289, 23.876], [6.001, 2.608, 19.842], [2.698, 10.419, 22.399], [0.94, 1.334, 21.92], [6.199, 10.42, 22.403], [4.443, 1.329, 21.919], [6.144, 2.828, 16.977], [9.698, 10.424, 22.406], [9.699, 8.987, 23.937], [9.686, 5.449, 20.128], [4.448, 9.302, 22.114], [7.948, 1.333, 21.923], [4.449, 7.836, 23.509], [1.066, 1.418, 19.793], [7.734, 1.277, 19.783], [0.945, 2.582, 23.51], [4.828, 1.316, 16.695], [6.192, 3.73, 23.932], [1.056, 6.828, 19.74], [7.929, 6.764, 19.839], [9.795, 4.422, 18.248], [7.95, 7.836, 23.51], [0.962, 8.187, 18.149], [6.196, 5.17, 22.409], [2.696, 5.171, 22.415], [4.474, 6.731, 19.684], [7.775, 5.568, 18.171], [0.948, 7.838, 23.515], [9.695, 1.291, 23.88], [5.813, 10.137, 15.964], [2.668, 0.056, 20.105], [4.696, 10.413, 18.335], [9.697, 5.173, 22.416], [7.951, 6.582, 21.927], [2.702, 9.356, 18.264], [9.671, 0.411, 20.183], [6.143, 0.193, 20.395], [7.948, 4.056, 22.122], [7.951, 9.304, 22.117], [2.722, 5.469, 20.315], [2.698, 6.543, 23.886], [3.393, 7.485, 14.536], [2.693, 1.288, 23.87], [0.946, 4.057, 22.128], [6.2, 6.54, 23.88], [6.281, 8.923, 17.533], [0.872, 0.156, 18.212], [4.443, 4.053, 22.117], [7.946, 2.584, 23.509], [9.695, 3.733, 23.942], [4.369, 1.357, 19.835], [2.899, 10.331, 16.347], [0.943, 6.584, 21.932], [1.798, 1.873, 15.662], [4.529, 5.079, 18.445], [8.159, 6.477, 16.176], [2.811, 7.934, 19.879], [6.46, 2.561, 14.268], [8.498, 8.135, 17.348], [7.055, 8.692, 12.708], [4.412, 6.172, 16.082], [4.071, 2.014, 15.026], [7.255, 0.796, 11.508], [0.685, 2.949, 18.583], [2.495, 6.069, 13.106], [9.477, 5.003, 16.402], [3.811, 9.661, 14.365], [5.767, 2.9, 12.214], [2.615, 4.003, 18.874], [7.848, 6.833, 13.763]]}, "structure_after_r2SCAN": {"cell_angstrom": [10.5, 10.5, 29.0], "elements": "Si O O Si O O Si O O O O O O O O O O O Si Si O Si O O O O Si Si O O Si O O Si Si O Si O Si Si O O O O Si Si O O O O O O O Si Si O O O Si Si Si O O Si O O O Si O O O Si O O O O Hf O O O O Hf O O O O Hf O O O O O O Hf O Hf O O Hf O O O O Hf Hf Hf Hf Hf O Hf Hf Hf Hf O Hf Hf Hf O Hf O O O O Hf O Hf O O O O O O O O O O Hf O O Hf O Hf O O Pb O Sc O Pb O Pb Pb O O O Pb O Pb O Sc O", "tags": "00100110100011011001000010011011101100100111100001101101110010010111010111121121111211222212122221221222112121112122112211122111221212221122211211111111111111111", "positions_angstrom": [[9.808, 4.388, 5.854], [6.827, 3.411, 7.647], [10.073, 6.095, 11.614], [0.954, 9.727, 6.301], [6.502, 7.398, 5.305], [4.984, 6.909, 9.709], [3.041, 4.521, 9.068], [2.878, 5.903, 8.209], [8.643, 7.365, 9.653], [0.759, 0.532, 5.315], [5.803, 4.938, 5.857], [9.678, 7.114, 7.309], [2.737, 7.39, 11.487], [4.393, 0.966, 11.367], [9.866, 4.404, 7.468], [2.985, 8.342, 9.004], [9.654, 1.36, 11.502], [4.779, 7.23, 7.142], [6.358, 0.833, 6.289], [8.642, 0.218, 10.992], [8.28, 4.0, 5.459], [10.03, 7.358, 5.746], [0.396, 3.266, 5.361], [7.738, 0.859, 7.188], [5.775, 5.968, 12.108], [0.888, 8.255, 5.62], [6.811, 3.658, 6.051], [10.138, 7.029, 10.244], [2.385, 9.934, 11.022], [4.859, 0.7, 7.005], [0.117, 4.498, 8.88], [0.564, 8.327, 10.314], [6.636, 4.828, 14.422], [3.263, 0.778, 7.439], [5.84, 3.455, 8.911], [3.652, 4.868, 10.594], [3.914, 7.117, 8.485], [10.159, 9.804, 7.323], [5.864, 1.687, 11.334], [6.037, 6.415, 6.5], [4.265, 3.652, 8.466], [0.113, 3.523, 12.41], [6.223, 4.667, 9.91], [1.596, 3.799, 8.988], [5.147, 5.608, 10.65], [0.844, 1.93, 6.166], [7.196, 6.24, 7.659], [6.655, 10.052, 5.308], [10.175, 5.834, 5.179], [0.848, 1.056, 13.432], [0.421, 6.036, 9.244], [2.39, 1.992, 6.729], [1.834, 1.938, 11.141], [2.958, 0.884, 10.626], [7.415, 8.677, 5.702], [8.772, 9.303, 11.749], [9.602, 3.985, 10.05], [3.166, 0.984, 9.031], [9.21, 0.554, 7.835], [8.287, 7.394, 8.077], [0.53, 1.915, 12.144], [6.299, 2.237, 5.444], [8.869, 8.301, 5.058], [2.191, 8.447, 10.434], [10.222, 1.77, 7.365], [8.115, 4.535, 12.244], [6.013, 2.128, 9.772], [7.082, 5.535, 13.04], [7.6, 8.695, 7.344], [8.896, 0.248, 9.383], [2.43, 9.941, 6.969], [9.591, 4.496, 11.599], [7.955, 2.844, 18.285], [5.998, 7.348, 15.749], [5.934, 5.274, 19.773], [5.838, 8.82, 23.411], [5.982, 3.882, 17.995], [3.866, 7.738, 17.31], [2.339, 8.822, 23.413], [2.343, 2.436, 19.786], [9.277, 7.877, 19.55], [9.385, 9.204, 18.078], [7.526, 10.264, 17.784], [4.084, 6.417, 21.408], [0.772, 5.27, 17.804], [3.435, 2.236, 17.571], [4.082, 2.419, 22.985], [9.336, 6.381, 23.37], [0.586, 9.142, 21.599], [2.336, 3.568, 23.422], [5.916, 7.738, 18.929], [5.833, 1.126, 23.355], [5.662, 2.445, 19.296], [2.336, 10.257, 21.879], [0.578, 1.171, 21.4], [5.838, 10.257, 21.882], [4.082, 1.166, 21.399], [5.833, 2.752, 16.286], [9.337, 10.261, 21.885], [9.338, 8.824, 23.417], [9.303, 5.281, 19.604], [4.087, 9.14, 21.594], [7.586, 1.17, 21.403], [4.088, 7.673, 22.989], [0.717, 1.245, 19.306], [7.384, 1.131, 19.274], [0.583, 2.419, 22.99], [4.453, 1.218, 16.099], [5.831, 3.568, 23.412], [0.696, 6.652, 19.244], [7.575, 6.632, 19.288], [9.431, 4.236, 17.76], [7.589, 7.673, 22.99], [0.59, 8.024, 17.681], [5.834, 5.008, 21.888], [2.335, 5.008, 21.895], [4.127, 6.582, 19.185], [7.386, 5.368, 17.65], [0.587, 7.675, 22.994], [9.334, 1.128, 23.36], [5.624, 10.15, 15.48], [2.33, -0.113, 19.582], [4.351, 10.281, 17.784], [9.336, 5.011, 21.896], [7.589, 6.419, 21.407], [2.335, 9.175, 17.777], [9.314, 0.24, 19.69], [5.794, 0.031, 19.859], [7.587, 3.893, 21.602], [7.59, 9.142, 21.597], [2.37, 5.291, 19.802], [2.336, 6.38, 23.366], [2.708, 7.476, 14.377], [2.332, 1.126, 23.35], [0.585, 3.894, 21.607], [5.839, 6.377, 23.36], [5.939, 8.882, 17.07], [0.511, 0.001, 17.721], [4.081, 3.89, 21.597], [7.584, 2.422, 22.989], [9.333, 3.57, 23.422], [4.032, 1.191, 19.302], [2.497, 10.163, 15.93], [0.582, 6.422, 21.412], [1.32, 1.69, 15.47], [4.172, 4.959, 17.898], [7.807, 6.304, 15.746], [2.449, 7.755, 19.394], [7.264, 2.681, 14.41], [8.124, 7.88, 17.105], [6.952, 8.818, 12.854], [4.118, 6.164, 15.61], [3.383, 1.834, 14.641], [7.081, 0.591, 11.42], [0.311, 2.789, 18.146], [2.046, 5.983, 12.953], [9.136, 4.769, 15.9], [3.166, 9.589, 13.843], [5.964, 2.716, 12.529], [2.259, 3.846, 18.37], [7.855, 6.861, 13.573]]}, "run_times": ["melt and quench of 2 cells with the learned potential PET-MAD, 64 runs (161 atoms): 2,574 to 8,389 s each on 4 vCPUs (AMD EPYC, Intel Xeon).", "r²SCAN relaxation, 128 runs (161 atoms): 114 to 1,259 s each on 16 vCPUs (AMD EPYC, Intel Xeon).", "HSE06 single point, 4 runs (161 atoms): 429 to 962 s each on 16 vCPUs (AMD EPYC, Intel Xeon)."]}